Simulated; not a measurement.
{"material": "amorphous SiO₂/largely crystalline HfO₂ with an oxide layer of 75% W and 25% Yb", "family": "dipole layers between amorphous silica and largely crystalline hafnia", "design": {"dopant": "W", "codopant": "Yb", "share": 25}, "added_cations_1e14_per_cm2": {"W": 5.44, "Yb": 1.81}, "method": "Learned potentials made this structure. NEP89 quenched the two films, and PET-MAD relaxed them, and then, with every mass set to 25 u, melted the middle of the stack at 5000 K, held it at 3200 K for 4.5 ps, cooled it to 1400 K in 9 ps and then to 100 K, and relaxed it. r²SCAN in VASP at 420 eV (PAW, Γ point, dipole correction) then relaxed it for up to 12 steps, towards 0.12 eV/Å. Atoms tagged 0 stayed where the potentials put them, and those tagged 2 moved as one body. A threshold shift is the vacuum step of a blank, which is the same stack with a layer of HfO₂, less this stack's. The learned potential is poor for open 4f shells, so it melted Lu in place of Yb, and only the DFT relaxation tells the two apart. There Yb is trivalent, with its 4f electrons held in the core, so their levels are left out of the gap. Our DFT code has no PAW file of Eu, Gd or Yb with 4f in the core, so VASP calculated these cells. The undoped ones are our DFT code's.", "check_against_measurements": "This method missed its check: for six elements, differences between mean shifts were 0.32 V off, where 0.25 was allowed and predicting no change gives 0.44. That supports a large change's direction, and not its size. The other quantities are unchecked. No measured shift was compared for W. No measured shift was compared for Yb.", "limits": "There is no silicon channel, gate metal or fixed charge, and the layer was put at the interface by hand. The potentials have no explicit long-range electrostatics. PET-MAD's energies favour large dipoles more than r²SCAN's do, so it probably exaggerates differences between layers. The slab's free faces can set its gap. The melt's height is fixed by an assumed volume for each oxide, which the added thickness mostly repeats.", "note": "This is one small glass. Its step scatters from glass to glass by 0.6 to 1.2 V, depending on the layer, so only the mean of many is a prediction. A state's shares are of its weight inside VASP's PAW spheres, and another division would give other shares.", "zero_of_the_shifts": "The blank only adds HfO₂ to HfO₂, which should shift nothing, yet its vacuum step lies 0.26 ± 0.05 V from that of the stack with no layer, for an unknown cause. So the zero of these shifts is unsure by about that much, and those from the blank were mostly more negative than the measured ones. This layer's mean shift is negative from the blank and positive from the stack with no layer, so the calculation doesn't show which way it moves a threshold.", "threshold_shift_of_all_cells_V": {"mean": -0.183, "standard_error": 0.09, "cells": 126, "mean_from_the_stack_with_no_layer": 0.083}, "r2SCAN": {"vacuum_step_hafnia_less_silica_eV": -1.401, "slab_gap_eV": 3.213, "highest_filled_state_shares": {"Si": 0.0, "O": 0.94, "Hf": 0.05, "W": 0.0, "Yb": 0.01}, "lowest_empty_state_shares": {"Si": 0.0, "O": 0.24, "Hf": 0.01, "W": 0.73, "Yb": 0.01}, "threshold_shift_V": -0.451, "largest_force_left_eV_per_angstrom": 0.082, "dopants": {"W": {"effective_coordination_number": 4.31, "oxygen_bond_angstrom": 1.834, "share_of_its_oxygens_on_Si": 0.12, "share_of_its_oxygens_on_Hf": 0.46}, "Yb": {"effective_coordination_number": 5.24, "oxygen_bond_angstrom": 2.184, "share_of_its_oxygens_on_Si": 0.08, "share_of_its_oxygens_on_Hf": 0.58}}, "Si_O_Si_bridges": 45, "oxygens_on_one_Si": 6, "O_O_bonds": 0}, "structure_from_the_learned_potentials": {"cell_angstrom": [10.5, 10.5, 30.0], "elements": "Si Si Si O O O O O Si O O O O O O O O O Si O Si O O O Si O O O O O Si O Si O O Si Si O Si Si Si O O O Si O O O Si O O Si O Si Si O O O O O O O O Si O O O Si Si O Si Si Hf O O Hf Hf O Hf O O O O O O Hf O Hf O Hf Hf O O Hf Hf O O O O Hf O O Hf O O O O Hf Hf Hf O Hf O O O O O Hf O O O O O Hf O Hf Hf O Hf O O O Hf O Hf O O O O O Hf O O O O O O O O W O O O O O O O O O O O W W W W O W O O Yb Yb O O", "tags": "10100011001001011011010010101011010110001111011001101101000110010101100012212221222112122222121212221112112111221111212111212122111122222121112111111111111111111111111111111", "positions_angstrom": [[5.175, 9.416, 10.464], [5.356, 6.507, 5.687], [5.572, 1.509, 8.98], [4.18, 5.397, 5.526], [1.628, 4.806, 5.454], [1.114, 8.47, 7.621], [5.077, 2.263, 10.301], [5.459, 3.914, 12.143], [8.049, 5.33, 5.899], [6.78, 2.412, 8.352], [9.866, 2.621, 12.265], [6.089, 2.103, 5.835], [2.906, 4.525, 7.75], [4.657, 3.379, 19.286], [0.042, 10.028, 5.822], [7.765, 3.531, 10.91], [6.627, 5.881, 11.042], [6.75, 5.894, 5.094], [3.18, 5.531, 8.971], [6.826, 8.385, 14.656], [1.043, 8.726, 6.029], [5.411, 8.038, 9.648], [2.514, 9.02, 5.47], [9.442, 9.755, 8.155], [0.405, 1.648, 9.387], [4.476, 9.098, 7.373], [3.57, 9.614, 10.666], [7.927, 3.803, 6.407], [4.779, 10.04, 16.159], [8.487, 1.21, 6.604], [8.069, 5.115, 10.87], [1.589, 0.669, 9.903], [0.017, 8.71, 8.779], [1.617, 4.372, 12.277], [3.513, 2.834, 5.813], [0.928, 2.999, 11.824], [8.626, 2.212, 11.271], [0.571, 7.324, 5.368], [4.574, 1.642, 6.186], [4.758, 7.742, 8.207], [5.791, 2.375, 11.752], [9.369, 1.428, 10.021], [5.919, 0.029, 9.554], [4.868, 1.542, 12.8], [0.358, 5.767, 5.808], [0.872, 3.01, 10.163], [0.897, 8.823, 10.128], [5.62, 6.753, 7.27], [9.351, 6.058, 8.333], [2.024, 5.648, 10.083], [8.782, 5.067, 9.417], [4.083, 9.208, 5.792], [4.555, 5.022, 9.703], [2.226, 5.764, 11.696], [9.804, 0.37, 7.026], [9.623, 7.422, 9.121], [4.896, 7.964, 5.068], [0.142, 5.61, 7.428], [4.504, 1.344, 7.791], [7.237, 1.502, 11.853], [3.856, 5.964, 11.967], [0.369, 1.413, 7.731], [4.37, 0.25, 5.369], [5.127, 5.22, 11.221], [9.456, 5.36, 5.072], [1.312, 6.908, 12.345], [3.315, 7.041, 8.374], [1.948, 9.86, 10.78], [1.732, 0.554, 13.468], [8.207, 6.273, 7.219], [3.06, 4.377, 6.127], [7.349, 2.369, 6.816], [6.384, 7.473, 19.568], [9.862, 5.168, 24.876], [6.365, 7.975, 24.931], [8.127, 10.103, 20.767], [1.115, 9.126, 24.5], [9.864, 10.418, 24.877], [8.112, 3.876, 24.505], [4.748, 8.799, 19.058], [1.114, 7.656, 23.11], [1.112, 5.132, 22.918], [2.862, 5.169, 24.871], [8.255, 3.511, 19.157], [8.105, 1.006, 19.408], [2.864, 1.293, 23.401], [9.877, 3.716, 21.113], [8.115, 9.125, 24.504], [6.36, 2.726, 24.932], [6.362, 1.289, 23.407], [1.113, 3.876, 24.5], [8.111, 2.405, 23.118], [6.436, 3.715, 20.993], [2.864, 6.542, 23.402], [8.144, 4.824, 20.84], [4.622, 10.382, 22.919], [6.331, 8.948, 21.049], [2.864, 7.979, 24.927], [4.619, 5.133, 22.92], [4.614, 3.876, 24.502], [0.978, 3.569, 19.189], [4.621, 6.233, 19.27], [1.159, 10.255, 20.873], [8.114, 7.655, 23.116], [8.049, 8.692, 19.273], [2.633, 8.769, 17.76], [8.113, 5.129, 22.921], [2.972, 7.412, 19.422], [9.666, 7.388, 19.471], [10.061, 6.695, 13.239], [4.616, 7.657, 23.113], [9.861, 1.29, 23.404], [2.776, 9.001, 20.646], [8.03, 6.17, 19.342], [2.895, 6.32, 21.217], [6.343, 6.257, 21.256], [8.113, 10.38, 22.922], [6.407, 2.34, 19.474], [6.363, 5.166, 24.879], [9.851, 0.981, 21.314], [8.47, 7.99, 12.63], [0.983, 0.926, 19.33], [1.112, 10.382, 22.918], [9.909, 2.248, 19.628], [9.866, 7.978, 24.928], [4.681, 10.139, 20.825], [4.617, 9.126, 24.502], [1.111, 2.405, 23.11], [1.111, 4.911, 20.753], [4.809, 0.732, 19.06], [6.269, 1.01, 21.214], [9.81, 6.27, 21.224], [6.365, 6.54, 23.405], [4.614, 2.407, 23.112], [9.863, 6.541, 23.403], [6.364, 10.416, 24.88], [2.865, 10.419, 24.87], [1.612, 5.762, 16.793], [2.861, 2.728, 24.926], [9.259, 4.84, 16.921], [4.6, 4.808, 20.78], [2.954, 0.994, 21.217], [9.864, 2.728, 24.929], [10.088, 8.997, 20.638], [8.508, 6.646, 15.059], [9.136, 5.521, 11.972], [1.533, 9.897, 12.339], [2.809, 3.827, 21.006], [1.858, 1.898, 12.552], [7.359, 9.274, 13.182], [4.775, 2.327, 15.476], [0.649, 0.67, 14.609], [8.73, 10.399, 13.336], [1.098, 6.58, 19.345], [9.55, 1.958, 17.367], [2.874, 1.006, 17.484], [0.033, 5.116, 14.513], [3.153, 0.203, 14.208], [8.319, 2.778, 15.23], [6.689, 2.76, 17.409], [8.481, 9.608, 16.267], [4.836, 0.913, 14.55], [8.371, 3.252, 16.939], [3.878, 10.09, 17.687], [0.117, 6.099, 16.038], [5.986, 9.311, 11.901], [7.988, 7.887, 16.265], [9.545, 7.352, 17.329], [6.543, 0.326, 14.38], [9.25, 0.814, 15.215], [2.769, 2.341, 19.38], [6.654, 7.433, 17.327], [0.372, 7.59, 15.025]]}, "structure_after_r2SCAN": {"cell_angstrom": [10.5, 10.5, 30.0], "elements": "Si Si Si O O O O O Si O O O O O O O O O Si O Si O O O Si O O O O O Si O Si O O Si Si O Si Si Si O O O Si O O O Si O O Si O Si Si O O O O O O O O Si O O O Si Si O Si Si Hf O O Hf Hf O Hf O O O O O O Hf O Hf O Hf Hf O O Hf Hf O O O O Hf O O Hf O O O O Hf Hf Hf O Hf O O O O O Hf O O O O O Hf O Hf Hf O Hf O O O Hf O Hf O O O O O Hf O O O O O O O O W O O O O O O O O O O O W W W W O W O O Yb Yb O O", "tags": "10100011001001011011010010101011010110001111011001101101000110010101100012212221222112122222121212221112112111221111212111212122111122222121112111111111111111111111111111111", "positions_angstrom": [[5.172, 9.426, 10.466], [5.356, 6.507, 5.687], [5.569, 1.513, 8.98], [4.18, 5.397, 5.526], [1.628, 4.806, 5.454], [1.114, 8.47, 7.621], [5.045, 2.278, 10.285], [5.432, 3.916, 12.147], [8.049, 5.33, 5.899], [6.78, 2.412, 8.352], [9.84, 2.634, 12.269], [6.089, 2.103, 5.835], [2.906, 4.525, 7.75], [4.588, 3.52, 19.35], [0.042, 10.028, 5.822], [7.765, 3.57, 10.943], [6.598, 5.895, 11.052], [6.75, 5.894, 5.094], [3.162, 5.534, 8.976], [6.801, 8.508, 14.69], [1.043, 8.726, 6.029], [5.408, 8.047, 9.648], [2.514, 9.02, 5.47], [9.442, 9.755, 8.155], [0.395, 1.662, 9.387], [4.476, 9.098, 7.373], [3.565, 9.626, 10.646], [7.927, 3.803, 6.407], [4.792, 10.193, 16.216], [8.487, 1.21, 6.604], [8.054, 5.154, 10.888], [1.571, 0.684, 9.911], [0.017, 8.71, 8.779], [1.549, 4.412, 12.29], [3.513, 2.834, 5.813], [0.9, 3.023, 11.828], [8.603, 2.233, 11.264], [0.571, 7.324, 5.368], [4.574, 1.642, 6.186], [4.758, 7.742, 8.207], [5.742, 2.377, 11.745], [9.353, 1.453, 10.015], [5.926, 0.041, 9.565], [4.82, 1.52, 12.769], [0.358, 5.767, 5.808], [0.857, 3.026, 10.168], [0.892, 8.839, 10.133], [5.62, 6.753, 7.27], [9.351, 6.058, 8.333], [2.004, 5.664, 10.089], [8.78, 5.089, 9.44], [4.083, 9.208, 5.792], [4.535, 5.034, 9.717], [2.191, 5.789, 11.707], [9.804, 0.37, 7.026], [9.621, 7.426, 9.114], [4.896, 7.964, 5.068], [0.142, 5.61, 7.428], [4.504, 1.344, 7.791], [7.201, 1.519, 11.819], [3.821, 5.968, 11.981], [0.369, 1.413, 7.731], [4.37, 0.25, 5.369], [5.101, 5.232, 11.238], [9.456, 5.36, 5.072], [1.282, 6.937, 12.365], [3.315, 7.041, 8.374], [1.948, 9.876, 10.786], [1.715, 0.6, 13.481], [8.207, 6.273, 7.219], [3.06, 4.377, 6.127], [7.349, 2.369, 6.816], [6.324, 7.623, 19.618], [9.79, 5.297, 24.902], [6.293, 8.104, 24.958], [8.067, 10.25, 20.806], [1.043, 9.255, 24.527], [9.792, 10.546, 24.903], [8.04, 4.004, 24.531], [4.686, 8.937, 19.122], [1.042, 7.785, 23.136], [1.04, 5.26, 22.944], [2.79, 5.297, 24.898], [8.179, 3.661, 19.197], [8.029, 1.161, 19.471], [2.792, 1.421, 23.428], [9.8, 3.866, 21.154], [8.044, 9.254, 24.531], [6.288, 2.854, 24.958], [6.291, 1.418, 23.433], [1.041, 4.005, 24.526], [8.039, 2.533, 23.145], [6.372, 3.868, 21.03], [2.792, 6.671, 23.428], [8.073, 4.972, 20.875], [4.55, 10.51, 22.945], [6.266, 9.102, 21.088], [2.792, 8.107, 24.953], [4.547, 5.261, 22.946], [4.542, 4.004, 24.528], [0.894, 3.727, 19.244], [4.558, 6.384, 19.323], [1.093, 10.414, 20.91], [8.042, 7.784, 23.142], [7.99, 8.833, 19.344], [2.594, 8.874, 17.786], [8.041, 5.257, 22.948], [2.907, 7.551, 19.465], [9.605, 7.538, 19.514], [10.047, 6.738, 13.272], [4.544, 7.785, 23.14], [9.789, 1.418, 23.431], [2.695, 9.168, 20.644], [7.97, 6.329, 19.392], [2.832, 6.476, 21.258], [6.276, 6.401, 21.292], [8.041, 10.508, 22.948], [6.329, 2.485, 19.532], [6.291, 5.295, 24.905], [9.782, 1.127, 21.35], [8.471, 8.064, 12.687], [0.908, 1.102, 19.386], [1.04, 10.51, 22.944], [9.834, 2.404, 19.678], [9.795, 8.106, 24.954], [4.617, 10.278, 20.874], [4.545, 9.255, 24.529], [1.039, 2.534, 23.137], [1.032, 5.065, 20.79], [4.742, 0.866, 19.11], [6.185, 1.158, 21.254], [9.738, 6.416, 21.26], [6.293, 6.668, 23.432], [4.542, 2.535, 23.139], [9.791, 6.669, 23.43], [6.292, 10.545, 24.907], [2.793, 10.547, 24.897], [1.562, 5.86, 16.849], [2.79, 2.857, 24.952], [9.206, 4.973, 16.996], [4.534, 4.956, 20.817], [2.879, 1.139, 21.261], [9.792, 2.856, 24.956], [10.044, 9.157, 20.644], [8.479, 6.751, 15.122], [9.103, 5.598, 11.997], [1.559, 9.935, 12.351], [2.734, 3.995, 21.024], [1.845, 1.941, 12.562], [7.358, 9.375, 13.192], [4.753, 2.479, 15.395], [0.592, 0.735, 14.586], [8.747, 10.494, 13.319], [1.034, 6.731, 19.4], [9.492, 2.094, 17.424], [2.8, 1.121, 17.528], [-0.02, 5.198, 14.561], [3.121, 0.281, 14.265], [8.261, 2.934, 15.269], [6.611, 2.86, 17.471], [8.491, 9.758, 16.294], [4.824, 0.994, 14.568], [8.295, 3.381, 16.996], [3.832, 10.217, 17.731], [0.058, 6.213, 16.091], [5.97, 9.335, 11.909], [7.955, 8.037, 16.297], [9.521, 7.51, 17.384], [6.57, 0.461, 14.396], [9.191, 0.957, 15.192], [2.689, 2.494, 19.43], [6.626, 7.593, 17.391], [0.35, 7.68, 15.032]]}, "run_times": ["melt and quench of 2 cells with the learned potential PET-MAD, 64 runs (173 atoms): 2,274 to 6,916 s each on 4 vCPUs (AMD EPYC, Intel Xeon).", "r²SCAN relaxation in VASP, 128 runs (173 atoms): 1,358 to 14,206 s each on 16 vCPUs (AMD EPYC, Intel Xeon).", "HSE06 single point in VASP, 4 runs (173 atoms): 2,264 to 3,886 s each on 16 vCPUs (AMD EPYC, Intel Xeon)."]}